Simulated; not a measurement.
{"formula": "CrVO4", "space_group": "C2/m", "property": "surface energy and band edges", "of": {"face": "(0 0 1)", "terminations": ["2 O, with Cr (out of CrO) at 0.38 Å and 2 O at 0.58 Å beneath it as cut", "O (out of CrO), with V at 1.68 Å beneath it as cut"]}, "method": {"name": "r²SCAN+U (U = 1 eV on Cr and 1 eV on V) on a slab, with HSE06 for the band edges that are marked so", "program": "dft", "known_error": "Magnets with a gap are untested, and on ten faces of other crystals ionisation energies were on average 0.8 eV too low in r²SCAN and 0.4 eV off in HSE06, and up to 1.7 and 1.1 too low. No slab in those tests had a U."}, "notes": ["The slab was started in the crystal's magnetic order, and no other was tried at the face.", "The band edges are the crystal's own, and leave out the face's states in the gap, which either side may hold.", "The moments are sizes, for each element's outermost atoms, however deep those lie. Each is within a sphere whose radius is about 0.4 of its atom's shortest bond, so a change in that bond at the face changes the value by that alone.", "The cut isn't flat, but goes round some atoms.", "The cut breaks 9.2 Cr–O (1.91 to 2.06 Å) bonds per nm², for the two new faces together.", "The slab's two sides differ, so its energy and stress are their means, and any pair of numbers is in the order of the terminations.", "With a U, the d or f electrons at a face may have several states, and no other was sought.", "The slab is bare and stoichiometric. A learned potential (PET-OMat) chose its cut and starting positions, from which r²SCAN+U relaxed it, with its middle held. A reconstruction may have been missed.", "The remaining notes are on the crystal's structure and ground state.", "A real form can lie above another if it is made at high pressure or temperature. DFT can also misrank two forms, as r²SCAN puts rutile above anatase, and hcp Co above bcc.", "In our tests on oxides, the gap in r²SCAN with a U missed measured ones by 0.5 eV on average, and was about as often too wide as too narrow.", "r²SCAN+U can choose the wrong magnetic order, or give one to a crystal that really has none."], "caution": "Some of these results are doubtful; see the notes after them.", "structure": {"cell": {"a": 9.802, "b": 8.846, "c": 6.821, "beta": 107.36}, "sites": [["Cr", "4g", 0, 0.1796, 0], ["Cr", "4i", 0.2024, 0, 0.3575], ["V", "4h", 0, 0.2514, 0.5], ["V", "4i", 0.2743, 0, 0.8986], ["O", "4i", 0.1395, 0, 0.0408], ["O", "4i", 0.2069, 0, 0.6401], ["O", "8j", 0.0456, 0.153, 0.2996], ["O", "8j", 0.1347, 0.3402, 0.0274], ["O", "8j", 0.1447, 0.3535, 0.6107]], "relaxed_in": "r²SCAN+U (U = 1 eV on Cr and 1 eV on V)", "starting_structure": "a measured one from the Crystallography Open Database", "slab": {"atoms": 96, "thickness_A": 26.0, "surface_cell": {"a": 6.6, "b": 6.6, "gamma": 95.9}}}, "values": {"mean_surface_energy_J_per_m2": 0.88, "ionisation_energy_eV": [7.32, 7.87], "electron_affinity_eV": [4.91, 5.47], "ionisation_energy_hse06_eV": [8.26, 8.79], "electron_affinity_hse06_eV": [4.55, 5.08], "filled_surface_states_above_valence_top_eV": 0.36, "empty_surface_states_below_conduction_bottom_eV": 0.42, "mean_tensile_surface_stress_averaged_over_directions_N_per_m": 0.7, "outer_atoms_move_out_from_slab_middle_A": [{"O": -0.15}, {"O": -0.11}], "moment_within_spheres_of_topmost_atoms_μB": [{"Cr": 2.26}, {"Cr": 2.29}], "their_moment_within_spheres_in_the_crystal_μB": [{"Cr": 2.33}, {"Cr": 2.34}]}, "ground_state": {"method": "r²SCAN+U", "program": "dft", "energy_above_hull_meV_per_atom": 12, "magnetic_order": "antiferromagnetic"}, "notes_on_the_results": {"notes": ["The surface stress isn't converged with thickness: a thinner slab gives 0.9 N/m.", "The remaining notes are on the crystal's structure and ground state.", "The crystal lies 12 meV per atom above another structure of this formula, a measured one (COD 1537316) in space group Cmcm."]}, "run_times": {"this_property": ["The learned potential PET-OMat, first guess at the structure, which DFT may not use (48 atoms): 8 s on 4 vCPUs (AMD EPYC).", "The learned potential PET-OMat, screening and relaxations of candidate slabs, 5 runs: from 8 s (at most 96 atoms) to 26 min (at most 200 atoms, 8 faces) on 16 vCPUs, summing to 42 min.", "r²SCAN+U relaxation in a fixed cell, 5 runs (spin-polarised, cell with vacuum): from 1.8 min (96 atoms, 6 k-points, 4 steps) to 9.2 min (240 atoms, 4 k-points, 5 steps) on 16 vCPUs (Intel Xeon), summing to 20 min.", "r²SCAN+U relaxation in a fixed cell (48 atoms, 9 k-points, spin-polarised, cell with vacuum, 5 steps): 5 s on one H100 GPU.", "r²SCAN+U single point (96 atoms, 8 k-points, spin-polarised, cell with vacuum): 6 s on one H100 GPU.", "r²SCAN+U single point (48 atoms, 32 k-points, spin-polarised): 1.8 min on 4 vCPUs (Intel Xeon Platinum 8375C).", "r²SCAN+U single point, 11 runs (spin-polarised): from 18 s (48 atoms, 4 k-points, cell with vacuum) to 7.4 min (240 atoms, 6 k-points, cell with vacuum) on 16 vCPUs, summing to 26 min.", "r²SCAN+U single point with band energies, 4 runs (spin-polarised): from 18 s (48 atoms, 16 k-points, bands at 1 k-point) to 15 min (240 atoms, 6 k-points, bands at 14 k-points, cell with vacuum) on 16 vCPUs (Intel Xeon), summing to 24 min.", "HSE06 single point with band energies (48 atoms, 16 k-points, bands at 1 k-point, spin-polarised): 70 s on 32 vCPUs (AMD EPYC).", "HSE06 single point, 3 runs (spin-polarised, cell with vacuum): from 88 s (48 atoms, 4 k-points) to 11 min (144 atoms, 2 k-points) on 16 vCPUs (Intel Xeon), summing to 17 min.", "Together these used 35 vCPU-hours and 11 s of an H100.", "These runs were for 3 cuts of its faces together."]}}